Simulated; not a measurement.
{"formula": "CsHgCl3", "space_group": "Pm-3m", "property": "relaxed structure and formation energy", "method": {"name": "r²SCAN+rVV10", "program": "dft", "known_error": "On compounds with a large volume per atom in our tests, it missed measured formation enthalpies by 0.06 eV per atom and volumes by 1.7% on average. Its competing phases and elements may have used one too. Put on one zero, their energies agreed within 0.13 meV per atom in nine of ten, but about one magnetic run in fifty ended in another state."}, "notes": ["A learned potential took the relaxation's first steps, and DFT finished it. No distortion of lower symmetry was looked for, except any that an order of spins or orbitals brings, so the crystal may be unstable against one.", "The values with spin–orbit coupling rest on a further run, with no atom moved. All the others leave it out.", "The hull is built from a list of measured and predicted phases of these elements, in the same method. Most of those were relaxed by a learned potential and then loosely by DFT, which in a few left the potential's cell as it was.", "The formation energy is relative to bcc Cs, solid Hg and Cl₂ molecules.", "A real form can lie above another if it is made at high pressure or temperature. DFT can also misrank two forms, as r²SCAN puts rutile above anatase, and hcp Co above bcc."], "caution": "Some of these results are doubtful; see the notes after them.", "values": {"formation_energy_eV_per_atom": -1.495, "energy_above_hull_meV_per_atom": 7, "cohesive_energy_eV_per_atom": 2.59, "band_gap_eV": 0.0, "states_at_fermi_level_per_eV_per_atom": 0.04, "unenhanced_sommerfeld_coefficient_mJ_per_K2_per_mol_of_atoms": 0.09, "density_g_per_cm3": 4.96, "volume_Å3_per_atom": 29.46, "magnetic_order": "none", "formation_energy_with_spin_orbit_eV_per_atom": -1.489, "band_gap_with_spin_orbit_eV": 0.0, "states_at_fermi_level_with_spin_orbit_per_eV_per_atom": 0.04, "dimensions_of_bonding": 3, "is_polar": false, "nearest_neighbours_Å": {"Hg–Cl": 2.64, "Cs–Cl": 3.73}, "neighbours": {"Cs": "12 Cl at 3.73 Å [CsCl₁₂ cuboctahedron]", "Hg": "6 Cl at 2.64 Å [HgCl₆ octahedron]", "Cl": "2 Hg at 2.64 Å (180° apart) and 4 Cs at 3.73 Å"}, "lowest_mixture_of_other_formulas": [{"formula": "Cs4Hg3Cl10", "space_group": "I4/mmm", "share_of_atoms": 0.68, "formation_energy_eV_per_atom": -1.601, "structure_is_from": "Alexandria"}, {"formula": "CsHg2Cl5", "space_group": "P2_1/m", "share_of_atoms": 0.32, "formation_energy_eV_per_atom": -1.26, "structure_is_by_analogy": true}], "energy_above_that_mixture_meV_per_atom": -3}, "measured": ["Measured: volume 32.20 Å³/atom (diffraction)."], "structure": {"cell": {"a": 5.281}, "sites": [["Cs", "1a", 0, 0, 0], ["Hg", "1b", 0.5, 0.5, 0.5], ["Cl", "3c", 0, 0.5, 0.5]], "relaxed_in": "r²SCAN+rVV10", "before_relaxation": {"source": "a calculated one from the Materials Project", "space_group": "Pm-3m", "cell": {"a": 5.403}, "sites": [["Cs", "1a", 0, 0, 0], ["Hg", "1b", 0.5, 0.5, 0.5], ["Cl", "3c", 0, 0.5, 0.5]]}}, "notes_on_the_results": {"notes": ["The states at the Fermi level are averaged over about 0.1 eV. Its bands overlap so little that this average may be what gives it most of them, so they and the Sommerfeld coefficient are only rough.", "Through its 6 Cl, Hg shares corners with 6 Hg (Hg–Cl–Hg 180°). That count leaves out Cs.", "The crystal lies 7 meV per atom above another structure of this formula, one from the Materials Project in space group P3_2. That structure has a formation energy of −1.502 eV per atom and 30.8 Å³ per atom, and is listed with 45 atoms in its primitive cell. On its own mesh of k-points, that structure's gap is 1.5 eV in r²SCAN+rVV10. The Materials Project or the COD lists a sample in that space group.", "The relaxed crystal is itself among the listed phases, one from the Materials Project, and the Materials Project or the COD lists a sample in its space group.", "No lower state came from starting with parallel spins.", "It has no gap, as the valence and conduction bands overlap, by at least 0.15 eV.", "With spin–orbit coupling it has no gap, as the valence and conduction bands overlap by at least 0.20 eV. Without it there is none, as they overlap by at least 0.15 eV. The two overlaps come from different k-points, so a change in them needn't all be the coupling's.", "Its bands, in r²SCAN+rVV10, touch or overlap only slightly, and that functional can close a real gap."]}, "run_times": {"relaxation_and_ground_state": ["r²SCAN+rVV10 single point, 5 runs (5 atoms): from 7 s (128 k-points, light settings) to 16 s (128 k-points, spin-polarised, light settings) on 4 vCPUs (AMD EPYC), summing to 51 s.", "r²SCAN+rVV10 relaxation (5 atoms, 256 k-points, 4 steps): 13 s on 4 vCPUs (AMD EPYC).", "r²SCAN+rVV10 single point with band energies, 2 runs (5 atoms, 500 k-points): 7 s (bands at 11 k-points) and 10 s (bands at 68 k-points) on 4 vCPUs (AMD EPYC).", "r²SCAN+rVV10 single point with band energies (5 atoms, 500 k-points, bands at 190 k-points): 6 s on 16 vCPUs (AMD EPYC).", "r²SCAN+rVV10 single point with density of states (5 atoms, 128 k-points, 1,024-point k-mesh for the density of states): 8 s on 4 vCPUs (AMD EPYC).", "r²SCAN+rVV10+SOC single point with density of states (5 atoms, 128 k-points, 1,024-point k-mesh for the density of states): 7 s on 16 vCPUs (AMD EPYC).", "r²SCAN+rVV10+SOC single point with band energies (5 atoms, 128 k-points, bands at 8 k-points): 30 s on 4 vCPUs (AMD EPYC).", "Together these used 11 vCPU-minutes."]}}